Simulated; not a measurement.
{"formula": "CaSi2B2O8", "space_group": "Pnma", "property": "formation and cohesive energy", "units": {"formation energy": "eV per atom", "cohesive energy": "eV per atom"}, "notes": ["The measured volume is a single paper's, mostly at room temperature, and other papers' can differ from it by 1 or 2%.", "These energies are for 0 K, without zero-point motion, and without spin–orbit coupling unless their method names it.", "The starting structure is a measured one from the Crystallography Open Database, with 52 atoms in the primitive cell.", "A method without structure_from relaxed the crystal itself. Its time sums all of its runs on this crystal, with any search of magnetic orders. A method with structure_from starts from that ground state, whose runs its time leaves out, and so does one with relaxed_again_from, which then relaxes the crystal by its own method. Runs on elements and free atoms, which many crystals share, are mostly left out too. Machines differ, so like runs' times can differ severalfold. K-points are counted before symmetry."], "calculated": {"the local density approximation": [{"method": "LDA", "program": "dft", "notes": ["Its PAW files were made for PBE, and in tests two programs' LDA formation energies typically differed by 0.01 eV per atom, and by 0.02 in oxides."], "values": {"formation energy": -3.123}, "volume_above_measured_percent": -3.0, "vCPU_hours": 0.29, "longest_run": "LDA relaxation (52 atoms, 3×3×3 k-mesh, 6 steps): 16 s on 16 vCPUs (AMD EPYC)"}], "GGAs": [{"method": "BLYP", "program": "dft", "values": {"formation energy": -2.837}, "volume_above_measured_percent": 5.9, "vCPU_hours": 0.36, "longest_run": "BLYP relaxation (52 atoms, 3×3×3 k-mesh, 7 steps): 29 s on 16 vCPUs (Intel Xeon)"}, {"method": "PBE", "program": "dft", "values": {"formation energy": -2.749}, "volume_above_measured_percent": 3.6, "vCPU_hours": 0.27, "longest_run": "PBE single point with band energies (52 atoms, 3×3×3 k-mesh, bands at 42 k-points): 22 s on 16 vCPUs (AMD EPYC)"}, {"method": "PBEsol", "program": "dft", "values": {"formation energy": -2.846}, "volume_above_measured_percent": 0.4, "vCPU_hours": 0.33, "longest_run": "PBEsol single point with band energies (52 atoms, 3×3×3 k-mesh, bands at 42 k-points): 33 s on 16 vCPUs (AMD EPYC)"}, {"method": "revPBE", "program": "dft", "values": {"formation energy": -2.599}, "volume_above_measured_percent": 6.2, "vCPU_hours": 0.28, "longest_run": "revPBE single point (52 atoms, 72 k-points): 21 s on 16 vCPUs (AMD EPYC)"}, {"method": "RPBE", "program": "dft", "values": {"formation energy": -2.587}, "volume_above_measured_percent": 7.0, "vCPU_hours": 0.26, "longest_run": "RPBE single point (52 atoms, 72 k-points): 16 s on 16 vCPUs (AMD EPYC)"}], "GGAs with dispersion forces": [{"method": "PBE+D3", "program": "dft", "values": {"formation energy": -2.806}, "volume_above_measured_percent": 1.1, "vCPU_hours": 0.38, "longest_run": "PBE+D3 single point (52 atoms, 3×3×3 k-mesh, spin-polarised): 41 s on 16 vCPUs (Intel Xeon)"}, {"method": "revPBE+D3", "program": "dft", "values": {"formation energy": -2.711}, "volume_above_measured_percent": 1.0, "vCPU_hours": 0.29, "longest_run": "revPBE+D3 single point with band energies (52 atoms, 3×3×3 k-mesh, bands at 42 k-points): 24 s on 16 vCPUs (AMD EPYC)"}], "meta-GGAs": [{"method": "r²SCAN", "program": "dft", "values": {"formation energy": -2.988, "cohesive energy": 6.57}, "volume_above_measured_percent": 0.4, "vCPU_hours": 0.3, "H100_GPU_hours": 0.0011, "longest_run": "r²SCAN single point (52 atoms, 3×3×3 k-mesh, spin-polarised): 71 s on 4 vCPUs (Intel Xeon Platinum 8488C)"}, {"method": "r²SCAN+D3", "program": "dft", "values": {"formation energy": -3.018}, "volume_above_measured_percent": -0.7, "vCPU_hours": 0.29, "longest_run": "r²SCAN+D3 single point with band energies (52 atoms, 3×3×3 k-mesh, bands at 42 k-points): 17 s on 16 vCPUs (AMD EPYC)"}, {"method": "r²SCAN+D4", "program": "dft", "values": {"formation energy": -3.024}, "volume_above_measured_percent": -0.6, "vCPU_hours": 0.37, "longest_run": "r²SCAN+D4 relaxation (52 atoms, 3×3×3 k-mesh, 7 steps): 27 s on 16 vCPUs (AMD EPYC)"}, {"method": "r²SCAN+rVV10", "program": "dft", "values": {"formation energy": -3.033, "cohesive energy": 6.67}, "volume_above_measured_percent": -0.8, "vCPU_hours": 0.33, "longest_run": "r²SCAN+rVV10 single point with band energies (52 atoms, 3×3×3 k-mesh, bands at 42 k-points): 19 s on 16 vCPUs (AMD EPYC)"}], "hybrid functionals": [{"method": "B3LYP", "program": "dft", "values": {"formation energy": -2.993}, "volume_above_measured_percent": 2.9, "vCPU_hours": 0.91, "H100_GPU_hours": 0.0011, "longest_run": "r²SCAN single point (52 atoms, 3×3×3 k-mesh, spin-polarised): 71 s on 4 vCPUs (Intel Xeon Platinum 8488C)"}, {"method": "HSE06", "program": "dft", "values": {"formation energy": -2.885}, "volume_above_measured_percent": 0.9, "vCPU_hours": 1.0, "H100_GPU_hours": 0.0011, "longest_run": "HSE06 relaxation (52 atoms, 8 k-points, 6 steps): 98 s on 16 vCPUs (AMD EPYC)"}, {"method": "HSE06+D3", "program": "dft", "values": {"formation energy": -2.939}, "volume_above_measured_percent": -1.5, "vCPU_hours": 0.86, "longest_run": "HSE06+D3 relaxation (52 atoms, 8 k-points, 6 steps): 60 s on 16 vCPUs (AMD EPYC)"}, {"method": "HSEsol", "program": "dft", "values": {"formation energy": -2.974}, "volume_above_measured_percent": -1.4, "vCPU_hours": 5.5, "H100_GPU_hours": 0.0011, "longest_run": "HSEsol relaxation (52 atoms, 8 k-points, 6 steps): 17 min on 16 vCPUs (Intel Xeon)"}, {"method": "PBE0", "program": "dft", "values": {"formation energy": -2.891}, "volume_above_measured_percent": 0.8, "vCPU_hours": 1.5, "H100_GPU_hours": 0.0011, "longest_run": "PBE0 single point (52 atoms, 3×3×3 k-mesh): 2.4 min on 16 vCPUs (Intel Xeon)"}, {"method": "r²SCAN0", "program": "dft", "values": {"formation energy": -3.055}, "volume_above_measured_percent": -1.0, "vCPU_hours": 1.0, "H100_GPU_hours": 0.0011, "longest_run": "r²SCAN0 relaxation (52 atoms, 8 k-points, 6 steps): 1.8 min on 16 vCPUs (AMD EPYC)"}, {"method": "r²SCANh", "program": "dft", "values": {"formation energy": -3.016}, "volume_above_measured_percent": -0.2, "vCPU_hours": 0.92, "H100_GPU_hours": 0.0011, "longest_run": "r²SCAN single point (52 atoms, 3×3×3 k-mesh, spin-polarised): 71 s on 4 vCPUs (Intel Xeon Platinum 8488C)"}]}}